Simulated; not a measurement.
{"formula": "MoTe2", "space_group": "P6_3/mmc", "property": "a dopant's or impurity's charge states, levels and formation energy", "of": {"defect": "O on Te's site"}, "series": ["Guests on Te's site in MoTe2 (P6_3/mmc)", "O on Te's site in different crystals"], "results": {"r²SCAN+rVV10": {"method": {"name": "r²SCAN+rVV10 supercell at one k-point, searched from several starting structures in PBEsol, corrected for its size, and set against HSE06's band edges, with the energies of the states that are stable or nearly so from a larger supercell of 114 atoms at four k-points", "program": "VASP 6.6.1 for the supercells and the alignment of the band edges, and our DFT code for the host's permittivities, gap in HSE06 and competing phases, with our own scripts for the search, the relaxations and the size correction", "known_error": "As it's run here, against 16 measured levels of s and p elements on a site (12 in Si or Ge), this method was 0.09 eV off on average, or 7% of the gap (34% at worst), where guessing mid-gap is 31% off. That passed our mark. It gave no value for 2 more. The tests of the method as it's run here weren't blind: the calculation, and our rules for which values count, were refined after results on those cases had been seen, though nothing was fitted to them. Formation energies were checked only for 8 interstitial 3d metals in Si, and were 0.43 eV (16%) from measured ones on average, and mostly too low.", "formation_energies": "They are VASP's, all raised by 0.11 eV, which is our DFT code's difference from it on single points at a charge of 0, each with its own elements. That is because VASP's PAW files here are lighter."}, "values": {"host_band_gap_in_HSE06_eV": 1.19, "stable_charges": [0], "transition_levels": [], "formation_energy_with_fermi_level_at_valence_band_top_eV": {"0": 1.17, "-1": 2.51}, "formation_energy_with_fermi_level_in_mid_gap_eV": 1.17, "growth_for_these_energies": {"favours_the_defect": "most", "chemical_potentials_from_elements_at_0_K_eV": {"O": -3.14, "Te": -0.35}, "in_equilibrium_with": ["solid MoO₂ from the Materials Project"]}}, "bader_charges": {"method": "Bader's partition of r²SCAN+rVV10's density in our DFT code, on VASP's structures and spins, in units of e. They are usually much smaller than formal charges.", "by_the_cell's_charge": {"0": {"guest": -1.1, "atom_that_it_replaces": -0.34, "nearest_neighbours": [{"element": "Mo", "count": 3, "mean_charge": 0.93, "in_the_perfect_crystal": 0.68}]}}}, "second_code": {"method": "Our DFT code repeated the stable states in r²SCAN+rVV10 as single points on VASP's structures and spins, with its own PAW files and its own energies of the elements. It then searched each for a lower electronic state, with the spin free and the atoms held. The structures, the band edges, any change in a larger supercell and any hydrogen-like estimate are taken from the first calculation, so those aren't checked.", "formation_energy_from_the_elements_in_mid_gap": {"VASP_eV": -1.72, "dft_eV": -1.61, "difference_as_percent": 6.2}, "search_by_charge": {"0": "It found no state more than 0.05 eV lower."}}}, "HSE06": {"method": {"name": "HSE06 supercell at one k-point, with the atoms relaxed from where r²SCAN+rVV10 left them after a search in PBEsol, and corrected for its size, with r²SCAN+rVV10's changes of energy in a larger supercell of 114 atoms at four k-points", "program": "Our DFT code, after the semilocal runs in VASP 6.6.1, with our own scripts for the search, the relaxations and the size correction", "known_error": "As it's run here, against 18 measured levels of s and p elements on a site (13 in Si or Ge), this method was 0.08 eV off on average, or 9% of the gap (36% at worst), and mostly too high, where guessing mid-gap is 32% off. That passed our mark. The tests of the method as it's run here weren't blind: the calculation, and our rules for which values count, were refined after results on those cases had been seen, though nothing was fitted to them."}, "values": {"host_band_gap_eV": 1.21, "stable_charges": [0], "further_charges_may_be_stable": true, "transition_levels": []}}, "DD-RSH-CAM": {"method": {"name": "DD-RSH-CAM supercell at one k-point, with the atoms relaxed from where r²SCAN+rVV10 left them after a search in PBEsol, and corrected for its size, with r²SCAN+rVV10's changes of energy in a larger supercell of 114 atoms at four k-points", "program": "Our DFT code, after the semilocal runs in VASP 6.6.1, with our own scripts for the search, the relaxations and the size correction", "known_error": "As it's run here, against 16 measured levels of s and p elements on a site (13 in Si or Ge), this method was 0.10 eV off on average, or 10% of the gap (42% at worst), and mostly too high, where guessing mid-gap is 31% off. That passed our mark. It gave no value for 2 more. The tests of the method as it's run here weren't blind: the calculation, and our rules for which values count, were refined after results on those cases had been seen, though nothing was fitted to them."}, "values": {"host_band_gap_eV": 1.14, "stable_charges": null, "transition_levels": null}}}, "agreement": "The functionals r²SCAN+rVV10 and HSE06 agree that this defect stays neutral, with no donor or acceptor level. Further charges may be stable in HSE06. The defect has no settled list of charges in DD-RSH-CAM. Levels that aren't settled in DD-RSH-CAM are left out of this comparison, and may differ more. These results aren't independent: the hybrids start from r²SCAN+rVV10's structures and spins, or from each other's, and try no other charge, and r²SCAN+rVV10 takes HSE06's band edges.", "formation_energy_from_the_elements_in_mid_gap": {"about": "The guest comes from its element at 0 K, and any atom that it replaces returns to its own, so no compound limits their chemical potentials. The Fermi level is in the middle of HSE06's gap, and each method has its own lowest charge there. The elements have r²SCAN's structures and magnetic orders in each method, but for weak moments and moves worth under 0.05 eV, and any change that r²SCAN found in a larger supercell is added in each. Unless it's noted otherwise, the r²SCAN and rev-vdW-DF2 values are VASP's, shifted by our DFT code's difference from it on single points in r²SCAN. The HSE06 value comes from the same code and supercells as its levels, with no dispersion forces. The rev-vdW-DF2 value comes from single points in VASP on r²SCAN's structures and spins, at each charge within 0.5 eV of the lowest in r²SCAN. HSE06's and rev-vdW-DF2's formation energies haven't been checked against measurements.", "r²SCAN+rVV10": {"program": "VASP, shifted towards our DFT code", "charge": 0, "energy_eV": -1.61}, "HSE06": {"program": "our DFT code", "charge": 0, "energy_eV": -1.18, "by_charge_with_fermi_level_at_valence_band_top_eV": {"0": -1.18}}, "rev-vdW-DF2": {"program": "VASP, shifted towards our DFT code", "charge": 0, "energy_eV": -1.64}, "agreement": {"on_the_sign": "they agree", "spread_eV": 0.46, "spread_as_percent_of_the_mean_size": 31}}, "explaining_quantities": {"about": "These are for the first supercell, and the charges that came out stable, except those whose energy is only an estimate. Each functional relaxes from the last one's structure, and stops once it's predicted to gain under 8 meV more (16 in r²SCAN, after its first step), so distances may be a few hundredths of an Å off its own minimum, or still the last one's. One k-point can split bonds that should be equal, by as much as 6% for a soft centre in a narrow gap, and so a splitting of that size doesn't show a real distortion. A guest's move off its site may be false too. Orbitals are Kohn–Sham ones at the supercell's one k-point, which misses the band edges, and count from that functional's own valence-band top with no correction for the cell's charge, so they aren't transition levels. The nearest atoms needn't all be bonded.", "host_band_edges_on_r²SCAN+rVV10's_structure_with_the_mean_potentials_aligned": {"r²SCAN+rVV10": {"valence_band_top_eV": 0.0, "conduction_band_bottom_eV": 0.86}, "HSE06": {"valence_band_top_eV": -0.25, "conduction_band_bottom_eV": 0.94}}, "host_static_permittivity_in_r²SCAN_principal_values": [8.9, 20.4, 20.4], "r²SCAN+rVV10": {"moments_and_shares": "within VASP's atomic spheres", "nearest_atoms_of_the_replaced_atom_Å": {"Mo": [2.72, 2.72, 2.72]}, "by_charge": {"0": {"no_atom_moved_in_this_functional": true, "nearest_atoms_Å": {"Mo": [2.06, 2.06, 2.07]}, "guest_off_its_site_Å": 0.86, "largest_move_of_a_host_atom_Å": 0.26, "the_cell's_moment_μB": 0, "highest_filled_orbital": {"eV": -0.02, "percent_on_the_guest": 3}, "lowest_empty_orbital": {"eV": 1.01, "percent_on_the_guest": 0}}}}, "HSE06": {"moments_and_shares": "Hirshfeld's and Voronoi's, in our DFT code", "nearest_atoms_of_the_replaced_atom_Å": {"Mo": [2.7, 2.71, 2.71]}, "by_charge": {"0": {"no_atom_moved_in_this_functional": true, "nearest_atoms_Å": {"Mo": [2.05, 2.05, 2.06]}, "guest_off_its_site_Å": 0.86, "largest_move_of_a_host_atom_Å": 0.26, "the_cell's_moment_μB": 0, "highest_filled_orbital": {"eV": -0.04, "percent_on_the_guest": 3}, "lowest_empty_orbital": {"eV": 1.36, "percent_on_the_guest": 2}}, "-1": {"is_settled": false, "nearest_atoms_Å": {"Mo": [2.04, 2.05, 2.05]}, "guest_off_its_site_Å": 0.83, "largest_move_of_a_host_atom_Å": 0.37, "the_cell's_moment_μB": 1, "moment_on_the_guest_μB": 0.02, "highest_filled_orbital": {"eV": 0.44, "percent_on_the_guest": 3}, "lowest_empty_orbital": {"eV": 1.49, "percent_on_the_guest": 0}}}}, "DD-RSH-CAM": {"moments_and_shares": "Hirshfeld's and Voronoi's, in our DFT code", "nearest_atoms_of_the_replaced_atom_Å": {"Mo": [2.7, 2.71, 2.71]}, "by_charge": {"0": {"is_settled": false, "no_atom_moved_in_this_functional": true, "nearest_atoms_Å": {"Mo": [2.05, 2.05, 2.06]}, "guest_off_its_site_Å": 0.86, "largest_move_of_a_host_atom_Å": 0.26, "the_cell's_moment_μB": 0, "highest_filled_orbital": {"eV": -0.03, "percent_on_the_guest": 3}, "lowest_empty_orbital": {"eV": 1.3, "percent_on_the_guest": 1}}, "-1": {"is_settled": false, "nearest_atoms_Å": {"Mo": [2.03, 2.04, 2.05]}, "guest_off_its_site_Å": 0.84, "largest_move_of_a_host_atom_Å": 0.37, "the_cell's_moment_μB": 1, "moment_on_the_guest_μB": 0.02, "highest_filled_orbital": {"eV": 0.39, "percent_on_the_guest": 2}, "lowest_empty_orbital": {"eV": 1.44, "percent_on_the_guest": 0}}}}}, "structure": {"host": {"relaxed_in": "r²SCAN+rVV10", "relaxed_by": "our DFT code", "cell": {"a": 3.542, "c": 14.181}, "sites": [["Mo", "2c", "1/3", "2/3", 0.25], ["Te", "4f", "1/3", "2/3", 0.6235]], "starting_structure": "a measured one from the Crystallography Open Database"}, "defect_in_r²SCAN+rVV10": {"supercell_vectors_Å": [[10.627, 0.0, 0.0], [5.313, 9.203, 0.0], [0.0, 0.0, 14.181]], "the_16_nearest_atoms_from_the_guest_by_charge_Å": {"0": [["Mo", 1.59, -0.9, 0.95], ["Mo", 0.01, 1.83, 0.95], ["Mo", -1.59, -0.92, 0.95], ["Te", -0.01, 0.0, 2.99], ["Te", 1.75, -2.98, -0.87], ["Te", -1.7, 3.01, -0.87], ["Te", -1.74, -2.99, -0.87], ["Te", -3.46, 0.0, -0.87], ["Te", 1.72, 3.01, -0.87], ["Te", 3.47, -0.01, -0.86], ["Mo", 0.02, -4.08, 0.9], ["Mo", -3.53, 2.06, 0.9], ["Mo", 3.55, 2.06, 0.9], ["Te", 1.79, -3.03, 2.67], ["Te", -1.73, 3.07, 2.67], ["Te", -3.52, -0.01, 2.67]]}}}, "notes": {"on all the methods": ["Charges from +2 to −2 were calculated, in a supercell of 54 atoms whose images lie 10.6 Å apart. There, at one mean-value k-point, away from Γ, VASP relaxed 29 defect structures with PBEsol, and then, with r²SCAN+rVV10, the best at each charge that the defect held. A relaxation stops, often at its first step in the second functional, once it is predicted to gain under 4 meV more in the first or 8 meV in the second (16 after its first step), and that gain is counted. One that runs out of steps may have up to 50 meV left. The size correction (after Kumagai and Oba) uses a static permittivity of 9 to 20 by axis. That correction takes the crystal as uniform, and served for the search's comparisons of sites, structures and spins in PBEsol and r²SCAN+rVV10, and for relaxation energies. For the formation energies and levels it was then replaced, in each functional and supercell, by a like correction for a Gaussian charge in a stack of dielectric slabs, one for each layer, with 0.5 Å of vacuum between them and the same overall permittivities. That includes a dipole across the nearest gap between layers, whose size was matched to the far atoms' potentials. None of the tests against measurements used the slabs. Of the structures in PBEsol, 8 began from random distortions, at charges of 0 and −1. Where PBEsol left other forms near the best there, the lowest few were relaxed in r²SCAN+rVV10 too. Last, two in PBEsol began from the best structure of a nearby charge. That stage found no clearly lower state that is counted.", "An electron that might trap itself beside it wasn't sought.", "Only the nearest neighbours are listed, so longer bonds may be left out.", "Every value leaves out spin–orbit coupling, which in r²SCAN+rVV10 hardly changes the host's gap.", "The host was relaxed with its symmetry kept. On a coarser k-mesh that both codes took, VASP's gap with the supercell's PAW files differs from our DFT code's in HSE06 by −0.004 eV (−0.3%), and in DD-RSH-CAM by +0.008 eV (+0.7%).", "DD-RSH-CAM's share of exact exchange comes from the electronic permittivity in r²SCAN, and wasn't made self-consistent. Fitted to the screening in the random-phase approximation on r²SCAN's bands, its inverse range is 1.32 Å⁻¹.", "The search can still miss a lower structure. In 91 settled defects of a random sample, twelve further random starting structures at each charge that they held lowered the least energy at some Fermi level by over 0.1 eV in 11, in r²SCAN's first supercell. The median of those falls was 0.4 eV (17% of the gap), and the largest 1.9 eV. Counting unstable charges too, 27 of 424 states fell by over 0.1 eV. This record's values include no such further random structures.", "To scale any error here, 0.1 eV is 8.4% of this crystal's gap in HSE06. The tests and other runs of ours that the methods' notes cite mostly used earlier builds of the programs."], "on r²SCAN+rVV10": ["Aligned by the mean electrostatic potential, HSE06's valence-band top lies 0.25 eV below r²SCAN+rVV10's, and its conduction-band bottom 0.08 eV above r²SCAN+rVV10's, whose gap is 0.86 eV with the supercell's settings. Unless it is said below, a deep level stays put while those edges move, so its depth changes by that edge's shift.", "With r²SCAN+rVV10, VASP also relaxed the states that are stable or nearly so in a larger supercell, of 114 atoms whose images lie 15.4 Å apart, and corrected them likewise. That changed their energies by −0.08 eV at 0 and +0.03 eV at −1. In that cell they and the perfect crystal were last relaxed with four k-points in place of one, which by itself changed their energies by up to 0.01 eV, except that a state with a trapped or a widely spread carrier kept one, and takes that change from a state without it. The results include those changes, while the structures are the first cell's. Any other charge takes the change of the nearest one that was repeated. Counting from the valence-band top, the first cell alone gave no level in the gap.", "The defect is neutral at every Fermi level, with no level in the gap. No negative state was found to be stable in the gap (though the crossing (0/−1) lies only 0.14 eV inside the conduction band).", "At a charge of 0, it has 3 Mo at 2.06 Å, where Te had 3 Mo at 2.72 Å, and lies 0.9 Å off the site.", "Each layer's mean position in its plane was held, since in a supercell one defect can make whole layers slide, as it couldn't in a large crystal.", "With the Fermi level at the valence-band top, the formation energy is 6.06 eV at a charge of +2 and 5.73 eV at +1. By these runs those charges are never stable, and in a larger cell the defect may not keep them.", "O₂ is taken as no richer than at 1000 K and 1 bar, and all else is at 0 K.", "At a charge of −1, where it isn't stable, the last carriers may be the band's own, which only so small a cell holds near the defect.", "The chemical potentials rest on energies at 0 K in r²SCAN+rVV10, by our DFT code, of the elements, the host and any competing phases, each relaxed within its symmetry and searched for lower magnetic states in small cells. Those phases were picked from lists of known and predicted crystals by earlier calculations and learned potentials' estimates, so one may have been missed. Unmeasured cells that seem to be only the host with a little of the guest weren't counted.", "The formation energy depends only on the difference between the two chemical potentials, and other pairs may give the same."], "on HSE06": ["Our DFT code then relaxed the perfect cell and four of the defect's structures in HSE06, on the same lattice but without dispersion forces. The perfect cell's atoms moved by up to 0.02 Å, which gained 0.15 eV, and the defect's structures were given the same moves beforehand. The valence-band top and the gap of 1.21 eV are HSE06's by our DFT code for the crystal's own cell, whose atoms were relaxed likewise, but on a k-mesh and with its symmetry kept. That widened the gap by 0.02 eV.", "A charge of −1 isn't counted, since its last carriers may belong to the host, and stay near the defect only in so small a cell. But it may be a real state of the defect.", "At each structure's end our DFT code searched for a lower electronic state, with the net spin free. The atoms were held in that search, so it can miss a state that is lower only once they have moved. For the states that count it found none more than 0.03 eV lower.", "With r²SCAN+rVV10, VASP also relaxed the states that are stable or nearly so in a larger supercell, of 114 atoms whose images lie 15.4 Å apart, and corrected them likewise. That changed their energies by −0.08 eV at 0 and +0.03 eV at −1. In that cell they and the perfect crystal were last relaxed with four k-points in place of one, which by itself changed their energies by up to 0.01 eV, except that a state with a trapped or a widely spread carrier kept one, and takes that change from a state without it. HSE06 wasn't run in that cell, and its energies at those charges are given the same changes. Any other charge takes the change of the nearest one that was repeated.", "As the Fermi level rises through the gap, the defect's charge seems to go from 0 to −1. (0/−1) isn't settled, and came out 0.97 eV above the valence-band top and 0.24 eV below the conduction-band bottom. No positive state was found to be stable in the gap.", "Counting from the valence-band top, the study from r²SCAN+rVV10's energies, in HSE06's gap of 1.19 eV on r²SCAN's structure, has no level in the gap.", "At a charge of 0, it has 3 Mo at 2.05 Å, where Te had 3 Mo at 2.71 Å, and lies 0.9 Å off the site. At a charge of −1, with one unpaired electron and 69% of the atoms' spin on three Mo, it has 3 Mo at 2.04 Å, where Te had 3 Mo at 2.71 Å, and lies 0.8 Å off the site.", "The defect's own relaxation in HSE06 gained 0.08 eV at +2, 0.09 eV at +1, 0.00 eV at 0 and 0.01 eV at −1.", "The following capture's numbers are only for information, and aren't settled, since one of its two states isn't counted as stable. At a charge of −1 the defect can capture a hole from the valence-band top, which frees 0.97 eV. The atoms then move, by 3.0 amu^½ Å in mass-weighted distance, and give 0.19 eV to phonons, so the emission peaks at 0.77 eV. By the forces that set off that motion, the phonons' mean energy is 21 meV, and so the Huang–Rhys factor is 9.4. That makes the band 0.15 eV wide at half its height in the cold, and 0.24 eV at 300 K. The two states' parabolas cross 0.77 eV up, which is the classical barrier to capture without light. Any error in HSE06's gap passes into these energies.", "Each layer's mean position in its plane was held, since in a supercell one defect can make whole layers slide, as it couldn't in a large crystal."], "on DD-RSH-CAM": ["Our DFT code then relaxed the perfect cell and four of the defect's structures in DD-RSH-CAM, on the same lattice but without dispersion forces. The perfect cell's atoms moved by up to 0.02 Å, which gained 0.10 eV, and the defect's structures were given the same moves beforehand. The valence-band top and the gap of 1.14 eV are DD-RSH-CAM's by our DFT code for the crystal's own cell, whose atoms were relaxed likewise, but on a k-mesh and with its symmetry kept. That widened the gap by 0.01 eV. DD-RSH-CAM's share of exact exchange falls from 100% at short range to 6% at long range, which is the inverse of the crystal's electronic permittivity, and is half way between at 0.4 Å. Where a band edge is made of d levels whose shell isn't full, DD-RSH-CAM's gap can be far too wide: by 1 to 3 eV in the monoxides from MnO to NiO (Liu et al., 2020, J. Phys.: Condens. Matter 32, 015502). In our tests it is 0.7 eV too wide in TiO₂, whose shell is empty, and in LiCoO₂, whose cobalt has no moment, it is 6.5 eV where HSE06 gives 4.2.", "A charge of −1 isn't counted, since its last carriers may belong to the host, and stay near the defect only in so small a cell. But it may be a real state of the defect.", "At each structure's end our DFT code searched for a lower electronic state, with the net spin free. The atoms were held in that search, so it can miss a state that is lower only once they have moved. For the states that count it found none more than 0.03 eV lower.", "With r²SCAN+rVV10, VASP also relaxed the states that are stable or nearly so in a larger supercell, of 114 atoms whose images lie 15.4 Å apart, and corrected them likewise. That changed their energies by −0.08 eV at 0 and +0.03 eV at −1. In that cell they and the perfect crystal were last relaxed with four k-points in place of one, which by itself changed their energies by up to 0.01 eV, except that a state with a trapped or a widely spread carrier kept one, and takes that change from a state without it. DD-RSH-CAM wasn't run in that cell, and its energies at those charges are given the same changes. Any other charge takes the change of the nearest one that was repeated.", "As the Fermi level rises through the gap, the defect's charge seems to go from 0 to −1. (0/−1) isn't settled, and came out 0.86 eV above the valence-band top and 0.28 eV below the conduction-band bottom. No positive state was found to be stable in the gap.", "Counting from the valence-band top, the study from r²SCAN+rVV10's energies, in HSE06's gap of 1.2 eV, has no level in the gap.", "At a charge of 0, it has 3 Mo at 2.06 Å, where Te had 3 Mo at 2.71 Å, and lies 0.9 Å off the site. At a charge of −1, with one unpaired electron and 74% of the atoms' spin on four Mo, it has 3 Mo at 2.04 Å, where Te had 3 Mo at 2.71 Å, and lies 0.8 Å off the site.", "The defect's own relaxation in DD-RSH-CAM gained 0.08 eV at +2, 0.10 eV at +1, 0.00 eV at 0 and 0.02 eV at −1.", "The following capture's numbers are only for information, and aren't settled, since one of its two states isn't counted as stable. At a charge of −1 the defect can capture a hole from the valence-band top, which frees 0.86 eV. The atoms then move, by 2.9 amu^½ Å in mass-weighted distance, and give 0.18 eV to phonons, so the emission peaks at 0.68 eV. By the forces that set off that motion, the phonons' mean energy is 23 meV, and so the Huang–Rhys factor is 7.7. That makes the band 0.15 eV wide at half its height in the cold, and 0.23 eV at 300 K. The two states' parabolas cross 0.66 eV up, which is the classical barrier to capture without light. Any error in DD-RSH-CAM's gap passes into these energies.", "Each layer's mean position in its plane was held, since in a supercell one defect can make whole layers slide, as it couldn't in a large crystal. "]}, "run_times": ["HSE06 single point, with a search for lower states, in our DFT code, 2 runs (54 atoms): 467 to 2,891 s each on 8 vCPUs (Intel Xeon).", "HSE06 relaxation, with a search for lower states, in our DFT code, 5 runs (54 atoms): 636 to 8,117 s each on 8 vCPUs (AMD EPYC, Intel Xeon).", "HSE06 band edges of the host in our DFT code, 2 runs (6 atoms): 17 to 19 s each on 16 vCPUs (AMD EPYC, Intel Xeon).", "HSE06 relaxation of the host's own cell in our DFT code (6 atoms): 12 s on 8 vCPUs (AMD EPYC).", "DD-RSH-CAM single point, with a search for lower states, in our DFT code, 2 runs (54 atoms): 741 to 1,320 s each on 8 vCPUs (AMD EPYC, Intel Xeon).", "DD-RSH-CAM relaxation, with a search for lower states, in our DFT code, 5 runs (54 atoms): 913 to 5,846 s each on 8 vCPUs (AMD EPYC, Intel Xeon).", "DD-RSH-CAM band edges of the host in our DFT code, 2 runs (6 atoms): 20 to 57 s each on 16 vCPUs (AMD EPYC, Intel Xeon).", "DD-RSH-CAM relaxation of the host's own cell in our DFT code (6 atoms): 12 s on 8 vCPUs (AMD EPYC).", "HSE06 single point of a reference in our DFT code, 2 runs (2 to 3 atoms): 10 to 43 s each on 8 vCPUs (AMD EPYC).", "r²SCAN+rVV10 single point, with a search for lower states, in our DFT code, 2 runs (54 atoms): 202 to 241 s each on 8 vCPUs (AMD EPYC, Intel Xeon).", "r²SCAN+rVV10 single point of a reference in our DFT code, 2 runs (2 to 3 atoms): 9 to 19 s each on 8 vCPUs (AMD EPYC)."]}